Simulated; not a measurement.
{"formula": "BaAuGe3", "space_group": "I4mm", "property": "plasma frequency and Fermi velocity", "method": {"name": "r²SCAN", "program": "The DFT code and BoltzTraP2 26.3.1", "known_error": "In our tests on 28 metals, its plasma frequencies missed the measured ones by 13% in the median and were mostly too high, most of all in the magnets Fe and FeSn, at 1.7 and 2.6 times the measured."}, "notes": ["BoltzTraP2 interpolated the bands from 180 irreducible k-points. The sums over the Fermi surface are at 300 K, without spin–orbit coupling. The plasma frequency is Drude's, unscreened. All electrons are taken to have one mean free path λ, which isn't calculated. Correlations that make electrons heavier are left out."], "values": {"plasma_frequency_eV": 4.9, "rms_fermi_velocity_1e5_m_per_s": 9.45, "resistivity_times_mean_free_path_1e-16_ohm_m2": 20.5, "lowest_plasma_frequency_eV": 2.44, "highest_plasma_frequency_eV": 5.75, "resistivity_times_mean_free_path_along_best_axis_1e-16_ohm_m2": 15.2, "resistivity_times_mean_free_path_along_worst_axis_1e-16_ohm_m2": 68.3}, "structure": {"cell": {"a": 4.694, "c": 10.323}, "sites": [["Ba", "2a", 0, 0, 0], ["Au", "2a", 0, 0, 0.3597], ["Ge", "2a", 0, 0, 0.6153], ["Ge", "4b", 0, 0.5, 0.2454]], "relaxed_in": "r²SCAN", "starting_structure": "a calculated one from the Open Quantum Materials Database"}, "ground_state": {"method": "r²SCAN", "program": "dft", "energy_above_hull_meV_per_atom": 11, "magnetic_order": "none"}, "notes_on_the_results": {"notes": ["The plasma frequency is 5.75 eV in the ab plane and 2.44 along c, with a root mean square of 4.90. On their own k-mesh, these sums have 0.23 states per eV and atom at the Fermi level.", "The resistivity times λ is 15.2 × 10⁻¹⁶ Ω m² in the ab plane and 68.3 along c, with a harmonic mean of 20.5."]}, "run_times": {"this_property": ["r²SCAN single point with band energies, 3 runs (5 atoms, 400 k-points): from 26 s (bands at 66 k-points) to 39 s (bands at 320 k-points) on 4 vCPUs (AMD EPYC), summing to 1.7 min.", "BoltzTraP2, band interpolation and Boltzmann transport, 2 runs (5 atoms, 4 bands): 12 s (180 irreducible k-points) and 13 s (66 irreducible k-points) on 4 vCPUs (AMD EPYC).", "Together these used 8.5 vCPU-minutes."]}}